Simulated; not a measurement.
{"formula": "SrCuNb2O6F", "space_group": "I-4m2", "property": "Seebeck coefficient against doping and temperature", "of": {"carriers": "electrons"}, "method": {"name": "Boltzmann equation at a constant relaxation time, on HSE06's bands with spin–orbit coupling, as our own script fitted them to its levels and r²SCAN's", "program": "The DFT code and BoltzTraP2 26.3.1", "known_error": "In our tests on 16 doped crystals with gaps under 1 eV in r²SCAN, it missed 66 measured coefficients by 20 μV/K in the median, and nine in ten by under 70. Our checks add no k-points between the lines that a note describes, so a value can occasionally be off by several times what they show, above all where many bands cross near an edge, as in a supercell."}, "notes": ["Each mass is that of one parabolic band with as many electrons and the same conductivity or Seebeck coefficient. Those are of the electrons alone, and count the undoped crystal's own among them.", "While one sign of carrier conducts, the coefficient depends on how the relaxation time changes with energy, and not on its length. The second set of values has scattering in proportion to the density of states, which in doped crystals missed measurements by more, nearly always falling short, and sometimes had the wrong sign.", "The highest power factor is sought among the dopings of 10¹⁷ to 10²¹ per cm³ that give the coefficient the carriers' own sign, and leave the Fermi level within 0.5 eV of the gap.", "Doping only moves the Fermi level in the static crystal's bands, which is crude at 10²¹ per cm³. Phonon drag and polarons are left out, and whether the crystal can be so doped or so heated isn't calculated.", "The remaining notes are on the crystal's structure and ground state.", "r²SCAN binds monovalent Cu in oxides too weakly against divalent Cu and the metal, by about 0.1 eV for each Cu atom in our test against measurement. So it makes Cu₂O unstable against CuO and Cu, though the real one is stable.", "r²SCAN puts Cu's and Ag's filled d levels too high, so such a compound's gap is typically 0.8 to 1.5 eV too narrow, and can close."], "caution": "Some of these results are doubtful; see the notes after them.", "structure": {"cell": {"a": 3.817, "c": 19.97}, "sites": [["Sr", "2a", 0, 0, 0], ["Cu", "2c", 0, 0.5, 0.25], ["Nb", "4e", 0, 0, 0.3779], ["O", "4e", 0, 0, 0.2879], ["O", "4f", 0, 0.5, 0.0934], ["O", "4f", 0, 0.5, 0.5965], ["F", "2b", 0, 0, 0.5]], "relaxed_in": "r²SCAN", "starting_structure": "a calculated one from the Materials Project"}, "values": {"net_doping_per_cm3": [1e+18, 1e+19, 1e+20, 1e+21], "seebeck_coefficient_microvolt_per_K": {"300 K": [-537, -340, -150, -23], "600 K": [-606, -408, -211, -46], "900 K": [-638, -444, -247, -67]}, "seebeck_coefficient_with_scattering_by_density_of_states_microvolt_per_K": {"300 K": [-506, -310, -136, -18], "600 K": [-590, -392, -200, -38], "900 K": [-627, -432, -236, -56]}, "seebeck_coefficient_by_axis_microvolt_per_K": {"a": {"300 K": [-537, -340, -151, -23], "600 K": [-606, -408, -211, -46], "900 K": [-638, -444, -247, -67]}, "c": {"300 K": [null, null, null, null], "600 K": [null, null, null, null], "900 K": [null, null, null, null]}}, "conductivity_over_relaxation_time_1e18_per_ohm_m_s": {"300 K": [0.05, 0.5, 4.9, 43], "600 K": [0.048, 0.48, 4.8, 42], "900 K": [0.048, 0.47, 4.6, 41]}, "conductivity_over_relaxation_time_by_axis_1e18_per_ohm_m_s": {"a": {"300 K": [0.075, 0.75, 7.4, 64], "600 K": [0.072, 0.72, 7.1, 63], "900 K": [0.072, 0.7, 6.9, 62]}, "c": {"300 K": [null, null, null, null], "600 K": [null, null, null, null], "900 K": [null, null, null, null]}}, "undoped_seebeck_coefficient_microvolt_per_K": {"600 K": -1029, "900 K": -719}, "undoped_seebeck_coefficient_with_scattering_by_density_of_states_microvolt_per_K": {"600 K": -1123, "900 K": -766}, "undoped_seebeck_coefficient_by_axis_microvolt_per_K": {"a": {"600 K": -1032, "900 K": -720}, "c": {"600 K": null, "900 K": null}}, "undoped_conductivity_over_relaxation_time_1e18_per_ohm_m_s": {"600 K": 9.2e-05, "900 K": 0.0093}, "undoped_conductivity_over_relaxation_time_by_axis_1e18_per_ohm_m_s": {"a": {"600 K": 0.00014, "900 K": 0.014}, "c": {"600 K": null, "900 K": null}}, "undoped_carriers_of_each_sign_per_cm3": {"600 K": 1800000000000000.0, "900 K": 1.9e+17}, "fermi_level_above_the_conduction_band_bottom_eV": {"300 K": [-0.1, -0.04, 0.04, 0.31], "600 K": [-0.25, -0.13, 0.01, 0.31], "900 K": [-0.41, -0.23, -0.04, 0.31]}, "conductivity_mass_in_electron_masses": {"300 K": [0.56, 0.56, 0.57, 0.66], "600 K": [0.58, 0.59, 0.59, 0.67], "900 K": [0.6, 0.61, 0.61, 0.68]}, "seebeck_mass_in_electron_masses": {"300 K": [1.4, 1.4, 1.3, 0.75], "600 K": [1.2, 1.2, 1.1, 0.77], "900 K": [1.1, 1.1, 1.0, 0.77]}, "highest_power_factor_over_relaxation_time_1e10_W_per_m_K2_s": {"300 K": 11, "600 K": 22, "900 K": 33}, "doping_at_that_power_factor_per_cm3": {"300 K": 9e+19, "600 K": 2e+20, "900 K": 3e+20}, "seebeck_coefficient_at_that_power_factor_microvolt_per_K": {"300 K": -160, "600 K": -167, "900 K": -170}, "gap_of_these_bands_eV": 1.28}, "ground_state": {"method": "r²SCAN", "program": "dft", "energy_above_hull_meV_per_atom": 60, "magnetic_order": "none"}, "notes_on_the_results": {"notes": ["The bands are r²SCAN's, corrected by a fit to HSE06's own levels at 47 k-points. Near the edges the fit misses a point that is left out of it by about 1 meV, on average.", "The bands have a gap of 1.28 eV, against a gap of 0.16 eV in r²SCAN with spin–orbit coupling.", "Within 0.3 eV of their bottom, the conduction bands have minima at the zone-boundary point k = (0, 0, 1) (one valley) and at Γ (one valley, 0.03 eV higher). Here k is in the reciprocal axes of the conventional cell. Valleys with a barrier of under 15 meV between them count as one. Where two bands cross, the interpolation can make the crossing look like a valley.", "The sums count the calculated bands' states within 1.2 eV of the band edges, with BoltzTraP2's limit on the Fermi function's argument (fd._FD_XMAX) set to 60. For the second set, our script finds the mean squared velocity at each energy in bins of 0.005 meV, on up to eight randomly shifted k-meshes.", "BoltzTraP2 interpolated the bands from 358 k-points that symmetry leaves distinct, and misses further points near the edges by about 1 meV. The crystal's lattice planes lie up to 10.0 Å apart, so each k-point near a band edge was put on a line of 16 across the zone, at right angles to those planes. As a check, the sums were repeated with lines of half as many, and with a Fourier series that is smoother from one line to the next, each time with other random shifts. That changes the given tables of Seebeck coefficients and conductivities by 4% or less, with a coefficient's size taken as at least 86 μV/K and at most 500. Any that it changes by over 5%, or doesn't give, is null, as is an axis's coefficient wherever its conductivity is. So is any mass or power factor that rests on one, or itself changes by over 10%, or whose best doping isn't settled. The values along an axis are null wherever it conducts under 2% as well as the best, since the fit's errors of a few meV can exceed the bands' own dispersion along it.", "The undoped values hang on the gap, and the coefficient above all on the assumption that electrons and holes have the same relaxation time. At 600 K they hold only for a perfect crystal, since a real one's defects can outnumber so few carriers. At 300 K so few carriers cross the gap that they aren't given.", "The values without an axis are for grains of all orientations side by side. It can conduct under 5% as well along c as it does at best, so the coefficient there is of little use, and a few carriers of the other sign can set it."]}, "run_times": {"this_property": ["r²SCAN+SOC single point with band energies, 5 runs (11 atoms, 128 k-points): from 9 s (bands at 8 k-points) to 14 s (bands at 41 k-points) on 16 vCPUs, summing to 59 s.", "Gaussian-process model of a hybrid's correction to the bands, 3 runs: 1 to 2 s each on 4 vCPUs (AMD EPYC), summing to 5 s.", "HSE06+SOC single point with band energies, 2 runs (11 atoms, 25 k-points, light settings): 56 s (bands at 18 k-points) and 68 s (bands at 23 k-points) on 16 vCPUs (AMD EPYC).", "r²SCAN+SOC single point with band energies, 2 runs (11 atoms, 128 k-points): 19 s (bands at 128 k-points) and 20 s (bands at 129 k-points) on 16 vCPUs (AMD EPYC).", "BoltzTraP2, band interpolation and Boltzmann transport, 3 runs (11 atoms, 12 bands): from 26 s (196 irreducible k-points) to 29 s (358 irreducible k-points) on 4 vCPUs (AMD EPYC), summing to 83 s.", "BoltzTraP2, band interpolation and search for valleys (11 atoms, 12 bands, 107 irreducible k-points): 5 s on 4 vCPUs (AMD EPYC).", "Together these used 65 vCPU-minutes."]}}